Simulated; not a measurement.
{"formula": "La6ZnGe2S14", "space_group": "P3", "property": "Seebeck coefficient against doping and temperature", "of": {"carriers": "electrons"}, "method": {"name": "Boltzmann equation at a constant relaxation time, on r²SCAN's bands with spin–orbit coupling", "program": "The DFT code and BoltzTraP2 26.3.1", "known_error": "In our only tests with gaps over 1 eV in r²SCAN, on three oxides and TiCoSb, whose gaps reach 2.2 eV, it fell short of all 14 measured coefficients, typically by a third. Our checks add no k-points between the lines that a note describes, so a value can occasionally be off by several times what they show, above all where many bands cross near an edge, as in a supercell."}, "notes": ["Each mass is that of one parabolic band with as many electrons and the same conductivity or Seebeck coefficient.", "The values without an axis are for grains of all orientations side by side.", "While one sign of carrier conducts, the coefficient depends on how the relaxation time changes with energy, and not on its length. The second set of values has scattering in proportion to the density of states, which in doped crystals missed measurements by more, nearly always falling short, and sometimes had the wrong sign.", "The highest power factor is sought among the dopings of 10¹⁷ to 10²¹ per cm³ that give the coefficient the carriers' own sign, and leave the Fermi level within 0.5 eV of the gap.", "Doping only moves the Fermi level in the static crystal's bands, which is crude at 10²¹ per cm³. Phonon drag and polarons are left out, and whether the crystal can be so doped or so heated isn't calculated.", "The remaining notes are on the crystal's structure and ground state.", "The gap in r²SCAN is typically 20 to 30% too narrow, by our tests."], "structure": {"cell": {"a": 10.365, "c": 5.853}, "sites": [["La", "3d", 0.125, 0.3547, 0], ["La", "3d", 0.357, 0.2301, 0.4952], ["Zn", "1a", 0, 0, 0.7433], ["Ge", "1b", "1/3", "2/3", 0.4188], ["Ge", "1c", "2/3", "1/3", 0.91], ["S", "1b", "1/3", "2/3", 0.7905], ["S", "1c", "2/3", "1/3", 0.2827], ["S", "3d", 0.0868, 0.2418, 0.5277], ["S", "3d", 0.1082, 0.5868, 0.2696], ["S", "3d", 0.2442, 0.159, 1.0015], ["S", "3d", 0.522, 0.1077, 0.7632]], "relaxed_in": "r²SCAN", "starting_structure": "a guess, made by putting other elements into another crystal's structure, and relaxing or resizing it with learned potentials"}, "values": {"net_doping_per_cm3": [1e+18, 1e+19, 1e+20, 1e+21], "seebeck_coefficient_microvolt_per_K": {"300 K": [-554, -358, -174, -58], "600 K": [-652, -454, -261, -94], "900 K": [-702, -504, -308, -123]}, "seebeck_coefficient_with_scattering_by_density_of_states_microvolt_per_K": {"300 K": [-496, -301, -125, 5], "600 K": [-587, -390, -197, -34], "900 K": [-642, -444, -248, -70]}, "seebeck_coefficient_by_axis_microvolt_per_K": {"a": {"300 K": [-544, -347, -162, -47], "600 K": [-637, -439, -246, -83], "900 K": [-690, -492, -296, -115]}, "c": {"300 K": [-565, -369, -185, -65], "600 K": [-665, -467, -273, -102], "900 K": [-712, -513, -316, -128]}}, "conductivity_over_relaxation_time_1e18_per_ohm_m_s": {"300 K": [0.026, 0.26, 2.5, 17], "600 K": [0.021, 0.21, 2.0, 14], "900 K": [0.016, 0.16, 1.5, 12]}, "conductivity_over_relaxation_time_by_axis_1e18_per_ohm_m_s": {"a": {"300 K": [0.02, 0.2, 1.8, 10], "600 K": [0.014, 0.14, 1.3, 8.6], "900 K": [0.01, 0.1, 0.97, 7.0]}, "c": {"300 K": [0.039, 0.39, 3.8, 31], "600 K": [0.033, 0.33, 3.3, 26], "900 K": [0.027, 0.27, 2.6, 21]}}, "fermi_level_above_the_conduction_band_bottom_eV": {"300 K": [-0.1, -0.04, 0.03, 0.17], "600 K": [-0.27, -0.15, -0.02, 0.15], "900 K": [-0.46, -0.28, -0.1, 0.12]}, "conductivity_mass_in_electron_masses": {"300 K": [1.1, 1.1, 1.1, 1.6], "600 K": [1.4, 1.4, 1.4, 2.0], "900 K": [1.8, 1.8, 1.9, 2.4]}, "seebeck_mass_in_electron_masses": {"300 K": [1.6, 1.6, 1.6, 2.0], "600 K": [1.7, 1.7, 1.7, 1.7], "900 K": [1.7, 1.7, 1.7, 1.5]}, "highest_power_factor_over_relaxation_time_1e10_W_per_m_K2_s": {"300 K": 7.7, "600 K": 17, "900 K": 21}, "doping_at_that_power_factor_per_cm3": {"300 K": 2e+20, "600 K": 4e+20, "900 K": 5e+20}, "seebeck_coefficient_at_that_power_factor_microvolt_per_K": {"300 K": -145, "600 K": -164, "900 K": -182}, "gap_of_these_bands_eV": 2.31}, "ground_state": {"method": "r²SCAN", "program": "dft", "energy_above_hull_meV_per_atom": 0, "magnetic_order": "none"}, "notes_on_the_results": {"notes": ["The bands have a gap of 2.31 eV, against a gap of 2.33 eV without spin–orbit coupling. r²SCAN puts empty f bands too low and filled ones too high, so these results would be unreliable if the narrow f bands of La lay near a band edge, which this calculation doesn't tell.", "Within 0.3 eV of their bottom, the conduction bands have minima at K (2 valleys), at a point near k = (0, 0, 0.35) (2 valleys, 0.12 eV higher) and at a point near k = (0.33, 0.33, 0.48) (2 valleys, 0.24 eV higher). Here k is in the reciprocal axes of the conventional cell. Valleys with a barrier of under 15 meV between them count as one. Where two bands cross, the interpolation can make the crossing look like a valley.", "The sums count the calculated bands' states within 1.2 eV of the band edges, with BoltzTraP2's limit on the Fermi function's argument (fd._FD_XMAX) set to 60. For the second set, our script finds the mean squared velocity at each energy in bins of 0.005 meV, on up to eight randomly shifted k-meshes.", "BoltzTraP2 interpolated the bands from 520 k-points that symmetry leaves distinct, and misses further points near the edges by about 3 meV. The crystal's lattice planes lie up to 9.0 Å apart, so each k-point near a band edge was put on a line of 16 across the zone, at right angles to those planes. As a check, the sums were repeated with lines of half as many, with other random shifts. That changes the given tables of Seebeck coefficients and conductivities by 1% or less, with a coefficient's size taken as at least 86 μV/K and at most 500."]}, "run_times": {"this_property": ["r²SCAN+SOC single point with band energies, 3 runs (23 atoms, 24 k-points): from 29 s (bands at 22 k-points) to 4.3 min (bands at 87 k-points) on 16 vCPUs, summing to 5.5 min.", "r²SCAN+SOC single point with band energies, 3 runs (23 atoms, 24 k-points, bands at 145 k-points): 9.9 to 18 min each on 16 vCPUs (Intel Xeon), summing to 45 min.", "BoltzTraP2, band interpolation and Boltzmann transport, 2 runs (23 atoms, 54 bands): 49 s (520 irreducible k-points) and 59 s (228 irreducible k-points) on 4 vCPUs (AMD EPYC).", "BoltzTraP2, band interpolation and search for valleys (23 atoms, 54 bands, 91 irreducible k-points): 2 s on 4 vCPUs (AMD EPYC).", "Together these used 14 vCPU-hours."]}}